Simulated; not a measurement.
{"property": "capture of carriers at a defect's level", "host": "monoclinic HfO₂", "formula": "HfO2", "space_group": "P2_1/c", "defect": "La on a site of Hf next to Nb on a site of Hf", "symbol": "La_Hf–Nb_Hf", "level": "(+1/0)", "series": ["Capture at the levels of La_Hf–Nb_Hf in monoclinic HfO₂", "Capture at the (+1/0) level of La_Hf in monoclinic HfO₂, alone and with a neighbouring defect", "Capture at the (+1/0) level of Nb_Hf in monoclinic HfO₂, alone and with a neighbouring defect"], "method": "Every value is calculated by DFT, and not measured, in our plane-wave PAW DFT code. Each is under its method's name: the screened hybrid HSE06; DD-r²SCAN, which is r²SCAN with a share of 1/ε∞ = 0.22 of unscreened exact exchange; the middle-range hybrid HISS; or plain r²SCAN, whose gap is too narrow. The cell has 144 sites, on r²SCAN's lattice, with one mean-value k-point and smooth cutoffs centred on 510 eV (HSE06 and HISS) and 540 eV (DD-r²SCAN and r²SCAN). Each charge's start came from a search of many sites, shapes and spins in r²SCAN and HSE06, on an earlier build. HSE06 relaxed those starts. To find two states that a downhill path joins, one charge's structure is then given the other charge and relaxed. Each method relaxed both states at those spins, and followed each along the line through the minima, with closed shells kept unpolarised. Lower electronic states were searched for at both minima's structures, and not at the other points. The points take a looser SCF tolerance than the default, which moved a test's energy by under 0.2 meV. Where the carrier leaves its orbital on the defect, the difference of the two curves is extended as a straight line. Levels have Kumagai and Oba's correction (Phys. Rev. B 89, 195205), and count from that method's own band edges. The ions beyond the cell are added, as a second vibration that a point charge displaces, to the relaxation energies, Huang–Rhys factors, light, barriers and cross-sections. Cross-sections follow Alkauskas, Yan and Van de Walle (Phys. Rev. B 90, 075202), on each method's anharmonic curves. All take HSE06's electron–phonon coupling with the bands within 26 meV of the edge, uncorrected for the cell's charge, and a point charge's Sommerfeld factor at HSE06's harmonic mean mass. That analysis is by our own code. There is no spin–orbit coupling, dispersion term, vibrational entropy or narrowing of the gap by vibrations.", "lab_check": {"result": "This kind missed most of the marks that were set before it was compared with measurements. Only its levels passed. The figures are HSE06's, mostly for Si, Ge and GaN, and no gate oxide or silicon nitride was checked.", "levels": "Passed in HSE06 and DD-r²SCAN, and missed in the other two. 55 of 57 were found, and missed by 0.13 eV on average (10% of the gap), and by up to 0.67. DD-r²SCAN's missed by 0.13, HISS's by 0.18 and r²SCAN's by 0.28. Differences within a host missed by 0.14 eV, which is 90% of their mean size, though those over 0.2 eV had the right sign in 93% of pairs. The only three in oxides (Ga₂O₃ and ZnO) were all about 0.4 eV too shallow (34 to 71% of their depth). HSE06's gaps of GaN and AlN are 8% too narrow, and the other hybrids' 5 to 16% too wide. Oxides' gaps may be further off.", "relaxation_energies": "Missed. 20 were too large by 0.17 eV on average (53% of the measured mean), as an offset and not a factor, and the other hybrids' were larger still. In GaN about 0.07 eV of that comes from how the measured ones are defined. Changes within a host were good to 28%, and those over 0.1 eV had the right sign in 96% of pairs. Ten phonon energies were 37% too low, largely as they leave out the ions beyond the cell.", "light": "Missed. All 16 energies were too low, by 0.45 eV on average (17%; DD-r²SCAN's missed by 12% and HISS's by 11%) and by up to 1.3 in ZnO, though changes over 0.2 eV within a host all had the right sign. Ten widths in GaN were within 11% on average, but their order was unreliable.", "cross_sections": "Missed badly. 30 of 44 got a value. The 16 that release under three times their relaxation energy were off by a median factor of 10, and by up to 10⁵. The other 14 were off by a median factor of about 6,000, and by up to 10¹⁰ or more, nearly all too low, as were all 7 at attractive centres.", "barriers": "Missed. The cross-sections' own had a value for only 11, which missed by 0.02 eV on average, or as much as their size. Of the 16 classical barriers on the curves, 8 were under 0.1 eV, and the rest were 0.12 to 2.3 eV. So a high barrier or a small cross-section here doesn't show that the real capture is slow."}, "known_error": "A random sample, of 69 levels of 25 defects, was repeated in HSE06 in a cell about twice as large, at one k-point. In gaps over 2 eV the levels moved by 0.3% of the gap on average, the relaxation energies by 1.5% of their mean and the barriers by 5% of theirs. In narrower gaps those were 1.3%, 7% and 27%, the last mostly in a few cases. Cross-sections typically moved under twofold, but at worst by over 10⁵ (in Ge). By the later, fuller set of those repeats, about one in nine distances between the minima, and one in seven Huang–Rhys factors, moved by 10% or more. Searching 26 crossings in all coordinates changed their barriers by about 20% of their mean, and lowered 5 by over 0.1 eV. In a small cell, VASP's HSE06 repeated 172 sums of the two relaxation energies to 0.3% of their mean in the wider gaps, and to 0.5% in the narrower. In one more it ended in another electronic state, and was 55% higher. A barrier that rests on an extended curve is rough. Searching 61 defects again, with three times the random moves, found a lower state at 7 of their 183 stable charges (4%).", "definitions": "Q is the mass-weighted distance along the straight line from the higher charge's minimum (x = 0) to the lower's (x = 1). A charge's relaxation energy is its energy at the other's structure above its own minimum. Its phonon energy is from the cell's curvature along Q about that minimum, and its Huang–Rhys factor counts the phonons in its relaxation. A barrier on the curves is the least classical energy at which the two states meet, with the carrier at its band's edge. Tunnelling or a crossing off the line can make a real activation energy far lower, and a repulsive centre's field adds to it. Marcus's is (released − λ)²/4λ, for the mean relaxation energy λ, where the two are within twofold. A capture is inverted if it releases more than the final charge's relaxation energy. Light's energies are vertical ones, between the level and that band's edge. They're given where they lie in the gap and both charges keep the carrier on the defect, and don't show that it glows. A width is at half height, for a Gaussian. It takes one vibration along the line for all those in the cell, and so is narrower than they would give wherever soft and stiff ones both take part. A cross-section is for direct capture by many phonons alone, into one final structure, and is the coefficient over √(3kT/m), with the density-of-states mass. It leaves out capture through excited or hydrogen-like states, other vibrations, Auger capture and light, so a real one can be far larger. The carrier is taken to be in its band, though many oxides trap holes by themselves. A host's atom between the sites, with an empty site beside it, has sometimes just swung aside by about 1 Å, with its bonds whole. A small v is a vacancy.", "notes_with_values_in_HSE06_unless_they_name_another_method": ["In this host HSE06 traps a hole with no defect, about 0.11 eV from its band's edge. So a defect binds one only by as much as its level is deeper than that."], "band_gap_eV": {"HSE06": 5.72, "DD-r²SCAN": 6.58, "HISS": 6.58, "r²SCAN": 4.59}, "level_above_valence_band_eV": {"HSE06": 0.62, "DD-r²SCAN": 1.06, "HISS": 1.04, "r²SCAN": 0.01}, "distance_between_the_minima_u½Å": {"HSE06": 3.67, "DD-r²SCAN": 3.86, "HISS": 3.75, "r²SCAN": 3.31}, "longest_move_of_an_atom_Å": {"HSE06": 0.24, "DD-r²SCAN": 0.26, "HISS": 0.26, "r²SCAN": 0.2}, "part_of_each_relaxation_energy_from_ions_beyond_the_cell_eV": 0.28, "states": [{"charge": 1, "net_spin_μB": 1, "structure_in_HSE06": "One La lies on a 7-fold site of Hf, with 7 O at 2.30 to 2.42 Å. One Nb lies on a 7-fold site of Hf, with 7 O at 1.87 to 2.26 Å. Those two atoms are 3.96 Å apart.", "relaxation_is_a_rough_one_from_an_extended_curve_in": "HSE06, DD-r²SCAN and r²SCAN", "relaxation_energy_eV": {"HSE06": 1.1, "DD-r²SCAN": 1.24, "HISS": 1.3, "r²SCAN": 1.02}, "phonon_energy_meV": {"HSE06": 25, "DD-r²SCAN": 25, "HISS": 27, "r²SCAN": 21}, "Huang_Rhys_factor": {"HSE06": 36.0, "DD-r²SCAN": 41.0, "HISS": 41.0, "r²SCAN": 39.0}}, {"charge": 0, "net_spin_μB": 0, "structure_in_HSE06": "One La lies on a 7-fold site of Hf, with 7 O at 2.23 to 2.42 Å. One Nb lies on a 7-fold site of Hf, with 7 O at 1.86 to 2.24 Å. Those two atoms are 3.98 Å apart.", "relaxation_energy_eV": {"HSE06": 1.57, "DD-r²SCAN": 1.65, "HISS": 1.75, "r²SCAN": 1.23}, "phonon_energy_meV": {"HSE06": 28, "DD-r²SCAN": 27, "HISS": 29, "r²SCAN": 27}, "Huang_Rhys_factor": {"HSE06": 50.0, "DD-r²SCAN": 53.0, "HISS": 54.0, "r²SCAN": 39.0}}], "electron_capture": {"reaction": "La_Hf–Nb_Hf(+1) + e⁻ → La_Hf–Nb_Hf(0)", "centre": "attractive", "energy_released_eV": {"HSE06": 5.1, "DD-r²SCAN": 5.52, "HISS": 5.54, "r²SCAN": 4.57}, "barrier_rests_on_an_extended_curve_in": "DD-r²SCAN", "Marcus's_barrier_eV": {"HSE06": "over 2.5", "DD-r²SCAN": "over 2.5", "HISS": "over 2.5", "r²SCAN": "over 2.5"}, "emitted_light_eV": {"HSE06": 3.53, "DD-r²SCAN": 3.87, "HISS": 3.79, "r²SCAN": 3.35}, "its_width_at_0_K_eV": {"HSE06": 0.6, "DD-r²SCAN": 0.61, "HISS": 0.64, "r²SCAN": 0.56}, "doubts_on_the_cross_section": "In HSE06 the capture releases over three times its relaxation energy, where one vibration gives far too little, and other routes usually take over. An attractive centre often captures much faster through its hydrogen-like states.", "direct_multiphonon_cross_section_at_300_K_cm²": {"HSE06": "under 1e-24", "DD-r²SCAN": "under 1e-24", "HISS": "under 1e-24", "r²SCAN": "under 1e-24"}, "in_HSE06": {"coupling_eV_per_u½Å": 0.026, "coupling_taken_at": "La_Hf–Nb_Hf(+1)", "Sommerfeld_factor_at_300_K": 10.0}}, "hole_capture": {"reaction": "La_Hf–Nb_Hf(0) + h⁺ → La_Hf–Nb_Hf(+1)", "centre": "neutral", "energy_released_eV": {"HSE06": 0.62, "DD-r²SCAN": 1.06, "HISS": 1.04, "r²SCAN": 0.01}, "barrier_rests_on_an_extended_curve_in": "HSE06, DD-r²SCAN and r²SCAN", "barrier_on_the_curves_eV": {"HSE06": 0.07, "DD-r²SCAN": 0.01, "HISS": 0.02}, "Marcus's_barrier_eV": {"HSE06": 0.1, "DD-r²SCAN": 0.03, "HISS": 0.04, "r²SCAN": 0.27}, "absorbed_light_that_frees_the_carrier_eV": {"HSE06": 2.19, "DD-r²SCAN": 2.71, "HISS": 2.79, "r²SCAN": 1.24}, "direct_multiphonon_cross_section_at_300_K_cm²": {"HSE06": 7.5e-16, "DD-r²SCAN": 7.1e-15, "HISS": 4.5e-15, "r²SCAN": 2.7e-19}, "its_range_among_the_hybrids_in_decades": 1.0, "in_HSE06": {"coupling_eV_per_u½Å": 0.013, "coupling_taken_at": "La_Hf–Nb_Hf(+1)", "Sommerfeld_factor_at_300_K": 1.0, "coefficient_at_300_K_cm³_per_s": 4.9e-09, "cross_section_cm²": {"150 K": 5.1e-16, "450 K": 9.1e-16}, "its_activation_energy_near_300_K_eV": 0.02}}, "agreement_between_methods": {"the_level_lies": {"in the gap's lower half": "HSE06, DD-r²SCAN, HISS and r²SCAN"}, "the_lower_barrier_on_the_curves_is": {"the hole's": "HSE06, DD-r²SCAN, HISS and r²SCAN"}, "the_electron's_capture_is": {"inverted": "HSE06, DD-r²SCAN, HISS and r²SCAN"}, "the_hole's_capture_is": {"not inverted": "HSE06, DD-r²SCAN, HISS and r²SCAN"}, "range_of_λ_among_the_hybrids_as_percent_of_its_mean": 13}, "atoms_in_HSE06": {"orbital_that_takes_the_carrier": "By Löwdin's projections at x = 0.5 and one k-point, which can make like atoms differ, it has 38% on O9 (mostly p) and 35% on O14 (mostly p), and 8% on the half of the atoms that is furthest from the defect.", "bonds_and_near_distances_that_change_most_Å_from_+1_to_0": ["O9–O14 2.09 → 2.41", "Hf2–O14 2.495 → 2.350", "O9–La1 2.348 → 2.227", "Hf3–O14 2.205 → 2.085", "O15–Hf2 2.096 → 2.214", "Hf1–O13 2.060 → 2.133", "Hf2–O9 2.041 → 1.973"], "columns": "atom | place at x = 0, in Å from the defect's middle | move to x = 1, in Å | moments at x = 0 and 1, in μB | Bader charges likewise", "nearest_atoms": ["La1 | -1.40 -1.39 0.20 | -0.08 0.04 0.01 | 0.04 0.00 | 2.21 2.19", "Nb1 | 1.40 1.39 -0.20 | 0.00 -0.02 -0.01 | 0.00 0.00 | 2.94 2.93", "O1 | -0.18 0.43 -0.49 | -0.01 0.01 0.00 | 0.00 0.00 | -1.24 -1.23", "O2 | 0.28 2.82 0.47 | 0.01 0.00 -0.01 | 0.00 0.00 | -1.28 -1.29", "O3 | 2.92 2.42 -1.13 | 0.00 -0.01 0.00 | 0.00 0.00 | -1.36 -1.36", "O4 | 2.02 -0.02 1.17 | 0.00 -0.04 -0.01 | 0.00 0.00 | -1.35 -1.36", "O5 | 0.71 1.98 -2.08 | 0.00 -0.01 -0.01 | 0.00 0.00 | -1.32 -1.32", "O6 | 2.50 2.39 1.43 | 0.00 -0.03 -0.01 | 0.00 0.00 | -1.38 -1.38", "O7 | 2.44 -0.20 -1.40 | 0.00 0.00 0.01 | 0.00 0.00 | -1.39 -1.39", "O8 | -2.29 -2.89 -1.31 | -0.01 -0.01 -0.01 | 0.00 0.00 | -1.39 -1.40", "O9 | 0.70 -2.36 0.63 | -0.24 -0.02 -0.03 | 0.44 0.00 | -1.08 -1.35", "O10 | -0.70 -0.61 2.30 | 0.00 0.01 0.00 | 0.01 0.00 | -1.34 -1.35", "O11 | -2.70 -2.94 1.49 | -0.04 -0.01 0.01 | 0.00 0.00 | -1.39 -1.39", "O12 | -2.64 -0.17 -1.48 | -0.04 0.03 -0.03 | 0.01 0.00 | -1.40 -1.40", "Hf1 | 0.97 -1.67 2.59 | 0.01 -0.05 -0.12 | 0.00 0.00 | 2.74 2.75", "Hf2 | 1.43 -4.01 -0.32 | 0.00 0.11 0.11 | 0.00 0.00 | 2.77 2.76", "O13 | 1.64 -0.21 3.87 | 0.00 -0.02 -0.03 | 0.00 0.00 | -1.40 -1.41", "O14 | 2.56 -2.73 1.50 | 0.09 -0.09 -0.02 | 0.44 0.00 | -1.11 -1.40", "Hf3 | 3.18 -4.34 2.88 | 0.01 0.04 -0.03 | 0.02 0.00 | 2.77 2.77", "O15 | 2.48 -5.44 -1.44 | 0.00 0.01 0.02 | 0.00 0.00 | -1.41 -1.41"]}, "curves_in_HSE06": {"columns": "x | Q in u½Å | the cell's energy in eV above its own minimum, of La_Hf–Nb_Hf(+1) | of La_Hf–Nb_Hf(0). Brackets mark a point that the curve leaves out, as one charge's electrons are changing their state there or before it, and a dash one that wasn't obtained.", "points": ["-1.42 | -5.21 | 2.620 | (7.783)", "-1.07 | -3.94 | 1.420 | 5.838", "-0.73 | -2.67 | 0.620 | 3.994", "-0.38 | -1.40 | 0.162 | 2.503", "0.00 | 0.00 | 0.000 | 1.284", "0.25 | 0.92 | 0.061 | 0.714", "0.75 | 2.75 | 0.476 | 0.078", "1.00 | 3.67 | (0.660) | 0.000", "1.33 | 4.89 | (0.791) | 0.139", "1.70 | 6.22 | (1.233) | 0.601", "2.06 | 7.56 | (2.012) | 1.403", "2.44 | 8.95 | (3.188) | 2.605"]}, "host_crystal": {"primitive_cell_Å": ["5.1136 0.0000 -0.0068", "0.0000 5.1816 0.0000", "-0.8647 0.0000 5.2237"], "supercell_matrix": [[-1, 2, -1], [1, 2, 1], [2, -1, -1]], "nearest_image_Å": 12.4, "means_over_directions_in_r²SCAN": {"optical_permittivity": 4.55, "static_permittivity": 17.6, "mean_longitudinal_optical_phonon_meV": 83}, "masses_of_one_band_and_valley_in_HSE06": {"electron": {"density_of_states": 1.6, "harmonic_mean": 1.3}, "hole": {"density_of_states": 3.1, "harmonic_mean": 2.7}}}, "run_times": ["HSE06 relaxation and search for lower electronic states in our DFT code, 3 runs (144 atoms): 30 to 39 s each on one H100.", "HSE06 in our DFT code: both charges' relaxations, the points of both curves, and the searches for lower electronic states (144 atoms): 249 s on one H100.", "HSE06 relaxation of the perfect supercell, and band edges in the primitive cell, in our DFT code (144 atoms): 19 s on one H200.", "HSE06 electron–phonon couplings with the band edges in our DFT code (144 atoms): 104 s on one H100.", "DD-r²SCAN in our DFT code: both charges' relaxations, the points of both curves, and the searches for lower electronic states (144 atoms): 336 s on one H100.", "DD-r²SCAN relaxation of the perfect supercell, and band edges in the primitive cell, in our DFT code (144 atoms): 17 s on one H200.", "HISS in our DFT code: both charges' relaxations, the points of both curves, and the searches for lower electronic states (144 atoms): 296 s on one H100.", "HISS relaxation of the perfect supercell, and band edges in the primitive cell, in our DFT code (144 atoms): 49 s on one H200.", "r²SCAN in our DFT code: both charges' relaxations, the points of both curves, and the searches for lower electronic states (144 atoms): 1,374 s on 32 vCPUs (Intel Xeon 6975P-C).", "r²SCAN relaxation of the perfect supercell, and band edges in the primitive cell, in our DFT code (144 atoms): 20 s on 32 vCPUs (AMD EPYC)."]}